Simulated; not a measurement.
{"material": "amorphous Hf₉₅Zr₅ oxide", "nominal_atomic_percent": {"Hf": 31.67, "O": 66.67, "Zr": 1.67}, "how_its_cells_were_made": "The learned potential PET-MAD-S 1.6 cooled 6 melts of about 99 atoms (starting temperature 4200 to 4500 K) at 93 to 290 K/ps, with its pressure corrected to DFT's, to 45% of their starting temperature, and then to 300 K in a few ps. VASP, in r²SCAN+rVV10 without spin, then relaxed each glass's atoms and volume at 0 K. Springs kept the hot anions from pairing. So fast a quench leaves more disorder than a real glass has, and the composition may really crystallise or unmix.", "cell": "Number 1 of 6. One cell's values scatter about the glass's.", "atoms_in_the_cell": {"Hf": 31, "O": 66, "Zr": 2}, "structure": {"method": "A learned potential's quench, last relaxed in r²SCAN+rVV10 by our DFT code.", "cubic_cell_side_angstrom": 10.629, "positions_angstrom": {"Hf": [[1.02, 8.04, 4.47], [9.65, 1.41, 9.98], [0.8, 6.42, 7.35], [8.86, 8.11, 6.03], [3.9, 8.97, 10.16], [4.48, 1.66, 7.3], [9.46, 8.84, 8.92], [5.99, 2.8, 10.03], [3.42, 4.3, 1.17], [0.31, 2.39, 2.57], [1.44, 9.95, 7.61], [2.58, 1.19, 10.41], [4.64, 1.13, 2.38], [10.54, 0.59, 5.15], [3.73, 10.02, 5.08], [5.97, 4.86, 3.23], [0.94, 6.97, 0.13], [8.96, 4.89, 1.76], [7.16, 1.12, 5.27], [4.06, 7.81, 2.33], [5.73, 8.07, 7.73], [9.27, 4.51, 8.77], [6.78, 6.51, 0.13], [7.83, 1.83, 2.11], [9.98, 9.45, 2.18], [2.98, 3.48, 4.32], [4.05, 5.5, 8.85], [7.12, 9.79, 0.21], [3.82, 6.59, 5.33], [1.46, 3.07, 7.44], [6.76, 8.51, 3.81]], "O": [[8.94, 0.39, 1.09], [5.68, 9.39, 9.33], [4.89, 8.46, 5.9], [5.34, 6.96, 3.81], [9.41, 7.04, 7.75], [0.12, 0.01, 9.1], [2.62, 5.41, 10.39], [7.33, 4.14, 4.64], [5.32, 0.46, 5.8], [5.16, 3.79, 8.26], [2.21, 7.53, 6.31], [2.0, 3.47, 2.41], [6.14, 6.41, 8.92], [7.58, 9.8, 5.12], [0.0, 4.43, 6.81], [2.76, 7.83, 0.79], [3.31, 10.59, 7.01], [0.74, 2.52, 4.66], [4.97, 6.13, 6.92], [7.87, 9.08, 2.22], [5.2, 4.71, 10.63], [10.11, 9.58, 6.86], [8.96, 1.58, 3.75], [7.93, 8.03, 10.24], [3.04, 8.18, 4.01], [0.94, 8.1, 8.66], [3.83, 7.54, 8.78], [4.03, 2.39, 0.63], [4.79, 4.65, 4.95], [2.36, 5.35, 4.58], [10.53, 2.94, 8.92], [5.02, 9.63, 3.23], [6.37, 1.38, 3.47], [2.6, 10.15, 9.33], [8.15, 4.56, 7.07], [9.89, 9.18, 4.3], [10.46, 6.82, 5.5], [7.32, 6.12, 2.15], [7.01, 3.63, 1.83], [2.42, 5.05, 7.69], [5.23, 1.3, 9.08], [7.63, 7.1, 4.88], [0.21, 5.69, 9.29], [3.69, 10.5, 1.02], [8.26, 10.52, 9.39], [7.95, 2.74, 9.55], [3.14, 2.81, 6.21], [9.45, 2.92, 1.21], [4.19, 5.79, 2.18], [9.81, 4.16, 3.43], [2.74, 2.3, 8.77], [10.63, 5.76, 1.32], [10.29, 8.59, 0.26], [1.58, 9.9, 5.29], [8.3, 5.24, 10.41], [6.26, 2.48, 6.51], [8.98, 1.83, 6.13], [7.58, 8.63, 7.54], [0.87, 1.6, 0.62], [6.34, 1.04, 0.88], [4.55, 3.31, 2.88], [0.9, 1.21, 6.87], [0.43, 0.4, 3.0], [3.37, 1.13, 3.89], [0.72, 8.01, 2.52], [5.53, 8.14, 0.91]], "Zr": [[6.24, 4.46, 6.52], [9.32, 3.7, 5.34]]}}, "density": {"method": "The volume that VASP's r²SCAN+rVV10 gave after the learned potential's quench.", "known_error": "It was 4% from the measured density (root mean square) in 45 oxide glasses and dense films.", "g_per_cm3": 9.36}, "thermal_conductivity": {"method": "Calculated by the harmonic theory of Allen and Feldman, in r²SCAN+rVV10 without spin, by our plane-wave PAW DFT code. That relaxed the cell's atoms again at its volume, to 0.003 eV/Å, and found its force constants by perturbation theory, at 500 eV and Γ. They were interpolated to 4×4×4 wavevectors, with the long-ranged forces of the Born charges. A mode's diffusivity sums its couplings to the others by the heat flux, and we gave that sum's delta function a Gaussian's standard deviation of 1.2 meV, which is four spacings of the lower half of the modes. The modes have Bose–Einstein statistics, and the structure is frozen at every temperature. Anharmonicity, the long free paths of sound waves, any electrons' heat and a film's interfaces are left out.", "known_error": "It usually reads low, and it failed its check on films. For about 55 bulk oxide glasses at room temperature, it gave a median 0.8 of the measured value, and 0.65 to 1.1 for eight in ten. About a quarter of those were measured as diffusivities, which we multiplied by our own heat capacities. For 19 oxide and nitride films the median was 0.8 too, but that range was 0.5 to 1.6, and it predicted the changes between one laboratory's films no better than assuming none. In–Zn and In–Ga–Zn oxides read 0.45 to 0.75, and no oxide of Hf or Zr could be checked. Other temperatures are nearly unchecked, and the cold values can be much lower still, as Si₃N₄'s was at 100 K.", "at_300_k_w_per_m_k": 0.879, "along_x_y_and_z_at_300_k_w_per_m_k": [0.892, 0.806, 0.94], "by_temperature_w_per_m_k": {"100 K": 0.419, "150 K": 0.586, "200 K": 0.716, "250 K": 0.811, "300 K": 0.879, "400 K": 0.965, "500 K": 1.01, "600 K": 1.04}}, "dielectric_response": {"method": "Perturbation theory in r²SCAN+rVV10 by our DFT code, on a shifted 2×2×2 mesh, with the ions' part from the harmonic modes at Γ. One soft mode can dominate that part in a cell.", "known_error": "These weren't themselves checked against measurements. In 356 oxide cells both constants were a median 2% above those of a method in VASP, whose static constant erred by about 25% against measured oxides. That one was 1.6 to 1.8 times too high for five of nine films with much La or Zr, and only 0.4 to 0.6 of the four highest measured constants, those of Nb₂O₅, SrTa₂O₆, LaLuO₃ and a bismuth borate.", "electronic_dielectric_constant": 4.46, "static_dielectric_constant": 20.8, "mean_born_charges_e": {"Hf": 4.99, "O": -2.5, "Zr": 5.01}}, "notes_on_the_results": {"remarks": ["1 of the 6 melts showed Bragg peaks at first, and ended amorphous only when cooled again, faster."]}, "run_times": ["r²SCAN+rVV10 relaxation, perturbation theory with a field and Allen–Feldman sums in our DFT code (99 atoms): 864 s on 16 vCPUs (AMD EPYC)."]}